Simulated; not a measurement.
{"film": "amorphous In–Ga oxide (In:Ga = 1:1)", "defect": "one Cl in place of an O", "method": "Plane-wave PAW DFT in our DFT code, at the one k-point (¼, ¼, ¼) and at the film's own fixed lattice. r²SCAN found the structures, with the middle of a smooth cutoff at 330 eV in the searches and then at 540 eV. HSE06, DD-PBE0 and HISS are single points at those structures, at 510 eV. DD-PBE0 has 1/ε∞ = 0.275 of exact exchange, by the film's calculated ε∞, and HISS is a double range-separated hybrid. An even number of electrons was relaxed without spin, and then tested for a lower magnetic state in r²SCAN, but not in the hybrids. \"HSE06, relaxed\" is no single point, but has each structure converged again in HSE06. At each charge DFT relaxed starting structures about the site. Where a first round of those gave a form of the wanted sort, with an even number of electrons, a learned potential proposed more. The lowest form of that sort was taken, which needn't be the lowest in the cell. Where hops were searched, it then settled, step by step, into any lower minimum that it reaches with its charge kept, either over less than 0.2 eV or, if that minimum is no hop away, by a way no higher than its lowest hop. The film wasn't annealed about it. At +1 it's the ion Cl⁻ at the chosen O's site, or within 2.5 Å of it. At −1, r²SCAN searched for a form that traps two further electrons on metals, of which one lies within 4.2 Å of that site or of the ion. Where there is none, or the level (+1/−1) lies over the conduction edge, it's a shallow donor as far as this search shows, and any such trap is at most metastable. Its starts had the ion at or beside its site, so that form and level are for an ion that has had no time to diffuse away. Parting into a neutral vacancy and a distant ion is often lower, and is estimated apart, where both were calculated. That adds the vacancy's formation energy to that of the added ion that is its cell's lowest in r²SCAN, with no interaction or barrier. Charge 0 wasn't searched, since all three traps of one electron that we tested gave it to the band in a larger cell. A formation energy has the Fermi level at the same method's conduction edge, counts Cl from ½Cl₂ and O from ½O₂ at rest, and has Kumagai and Oba's correction for a charge's images. A level (q/q′) is the Fermi level at which those charges' lowest forms tie. Unless they say otherwise, levels are counted from the same method's conduction edge in the perfect cell, with its atoms at rest, so a positive one is in the band. The valence edge is that cell's highest filled level, and a level under it means that the holes would rather be in the band. Two charges' forms may lie at different places, and what is calculated from both then includes the energy of that move. A site that has no such form, as one that traps nothing, has no value. Two sites that lead to one form count once. Each quantity is over the sites that have it in all the methods shown, if there are at least four, and a method that lacks over a fifth of its sites isn't shown. Any groups are by the metals about the defect's anion, or for a level or a filling about the O that was taken out.", "film's_making": "The film is modelled by 8 cubic, periodic and stoichiometric cells of 180 atoms, with no surface and no hydrogen of their own. A learned potential cooled each from a melt, at 10 K/ps from 1,900 to 700 K, at no pressure. r²SCAN relaxed the cells to zero pressure, though a cube keeps a shear stress of about 1 GPa, and aged them: it put a vacancy (neutral, and +2) or a proton at each O, or a hydride beside each metal atom, relaxed, undid that and relaxed again, and kept any form that was over 0.04 eV lower with no O–O or metal–metal bond. A wider search can still find lower ones. A sputtered or ALD film isn't made so, and its structure may differ.", "known_errors": {"levels": "At 30 sites of ten such defects in three compositions, r²SCAN's search was repeated with up to twice the starts and other random shakes. Of their 55 forms, 51 kept their energy within 0.05 eV. The other four differed by 0.3 to 0.5 eV (20 to 35% of r²SCAN's mean gap), two each way, so a search can miss a lower form. The two that fell were among the five traps beside F or Cl, so the level (+1/−1) may well be too high, there by 0.15 eV. In cells four times as large, relaxed again in r²SCAN at the lower cutoff and with no new search, 55 formation energies moved by 0.13 eV, and 39 levels by 0.12 (root mean squares; both about 9% of that gap). Those of charged added O, of two holes and of two trapped electrons moved by up to 0.5. At the same structures, 16 r²SCAN levels differed in VASP by 0.04 eV, and 47 formation energies by 0.08 (root mean squares; 3 and 6% of that gap). At 15 sites this defect's formation energy at +1 was higher there, by 0.13 eV (9%) on average, for a reason that we haven't traced. From each method's conduction edge, 27 two-electron levels of added O, and of N, F or Cl in an O's place, lay on average 0.60 eV higher in r²SCAN than in the RPA with G₀W₀'s edge, and 0.42 higher in HSE06 (20 and 14% of G₀W₀'s gap). DD-PBE0's and HISS's differed from the RPA's by 2 and 4% of it (root mean squares)."}, "lab_check": {"levels": "No energy or level of this defect in an amorphous film was compared with a measurement, so those and their trends with composition are unchecked. In crystals, the enthalpies of making ZnCl₂, GaCl₃ and InCl₃ from their metals' oxides and Cl₂, with O₂ given off, were compared with measured ones, at 298 K and with r²SCAN's harmonic modes. HSE06's were 0.06 eV off for each Cl (a root mean square; 25% of these small enthalpies), within our bar of 0.2 eV, r²SCAN's 28%, DD-PBE0's 24% and HISS's 9%. HSE06's changes between metals were off by 12% of the measured changes, within our bar of 50%. None has dispersion, which would lower these open crystals, so errors may cancel there. HSE06's gap of amorphous InGaZnO₄ is 21% under measured ones, and DD-PBE0's and HISS's are 8 to 9% over."}, "density_g/cm³": 6.02, "sites": "8 in 8 cells, each an O that was chosen at random, apart from its cell's others", "of_which_had_their_hops_searched,_and_so_could_settle_lower": 8, "mean_gap_eV": {"r²SCAN": 1.61, "HSE06": 2.66, "DD-PBE0": 3.6, "HISS": 3.63, "HSE06, relaxed": 2.71}, "sites_with_a_form_from_r²SCAN's_search,_by_charge": {"+1": 8, "−1": 8}, "sites_with_both_even_charges,_by_the_stablest_at_the_conduction_edge": {"r²SCAN": {"+1": 8}, "HSE06": {"+1": 8}, "DD-PBE0": {"+1": 7, "−1": 1}, "HISS": {"+1": 7, "−1": 1}, "HSE06, relaxed": {"+1": 8}}, "the level (+1/−1) from the conduction edge, in eV": {"sites": 8, "mean": {"r²SCAN": 0.97, "HSE06": 0.81, "DD-PBE0": 0.43, "HISS": 0.54, "HSE06, relaxed": 0.77}, "standard_deviation": {"r²SCAN": 0.3, "HSE06": 0.33, "DD-PBE0": 0.35, "HISS": 0.41, "HSE06, relaxed": 0.33}, "least": {"r²SCAN": 0.32, "HSE06": 0.12, "DD-PBE0": -0.28, "HISS": -0.24, "HSE06, relaxed": 0.07}, "most": {"r²SCAN": 1.29, "HSE06": 1.22, "DD-PBE0": 0.87, "HISS": 1.14, "HSE06, relaxed": 1.14}, "note": "At 3 of the 8 the trap is shallow in r²SCAN, and a larger cell may not hold it."}, "the formation energy at charge +1, in eV": {"sites": 8, "mean": {"r²SCAN": 1.79, "HSE06": 2.05, "DD-PBE0": 2.43, "HISS": 2.48, "HSE06, relaxed": 2.08}, "standard_deviation": {"r²SCAN": 0.33, "HSE06": 0.34, "DD-PBE0": 0.36, "HISS": 0.42, "HSE06, relaxed": 0.35}, "least": {"r²SCAN": 1.17, "HSE06": 1.46, "DD-PBE0": 1.83, "HISS": 1.84, "HSE06, relaxed": 1.47}, "most": {"r²SCAN": 2.25, "HSE06": 2.49, "DD-PBE0": 2.87, "HISS": 3.04, "HSE06, relaxed": 2.54}}, "the formation energy at charge −1, in eV": {"sites": 8, "mean": {"r²SCAN": 3.74, "HSE06": 3.67, "DD-PBE0": 3.28, "HISS": 3.55, "HSE06, relaxed": 3.61}, "standard_deviation": {"r²SCAN": 0.51, "HSE06": 0.54, "DD-PBE0": 0.56, "HISS": 0.64, "HSE06, relaxed": 0.53}, "least": {"r²SCAN": 2.89, "HSE06": 2.72, "DD-PBE0": 2.3, "HISS": 2.44, "HSE06, relaxed": 2.69}, "most": {"r²SCAN": 4.24, "HSE06": 4.2, "DD-PBE0": 3.88, "HISS": 4.39, "HSE06, relaxed": 4.1}, "note": "At 3 of the 8 the trap is shallow in r²SCAN, and a larger cell may not hold it."}, "the Fermi level at which the ion at charge +1 would take two electrons and part into a neutral vacancy and a distant ion, from the conduction edge, in eV": {"sites": 6, "mean": {"r²SCAN": 0.8, "HSE06": 0.67, "DD-PBE0": 0.29, "HISS": 0.42, "HSE06, relaxed": 0.63}, "standard_deviation": {"r²SCAN": 0.34, "HSE06": 0.38, "DD-PBE0": 0.39, "HISS": 0.44, "HSE06, relaxed": 0.37}, "least": {"r²SCAN": 0.27, "HSE06": 0.08, "DD-PBE0": -0.32, "HISS": -0.26, "HSE06, relaxed": 0.04}, "most": {"r²SCAN": 1.28, "HSE06": 1.2, "DD-PBE0": 0.84, "HISS": 1.07, "HSE06, relaxed": 1.14}, "note": "Those that have it needn't be typical."}, "the energy of filling the same site's vacancy from ½Cl₂, from charge 0 to +1, with electrons at the conduction edge, in eV": {"sites": 6, "mean": {"r²SCAN": -2.11, "HSE06": -1.73, "DD-PBE0": -1.43, "HISS": -1.86, "HSE06, relaxed": -1.68}, "standard_deviation": {"r²SCAN": 0.52, "HSE06": 0.54, "DD-PBE0": 0.56, "HISS": 0.64, "HSE06, relaxed": 0.54}, "least": {"r²SCAN": -2.67, "HSE06": -2.35, "DD-PBE0": -2.1, "HISS": -2.73, "HSE06, relaxed": -2.27}, "most": {"r²SCAN": -1.15, "HSE06": -0.72, "DD-PBE0": -0.4, "HISS": -0.74, "HSE06, relaxed": -0.66}, "note": "Those that have it needn't be typical."}, "the energy of filling the same site's vacancy from ½Cl₂, from charge +2 to +1, with electrons at the conduction edge, in eV": {"sites": 7, "mean": {"r²SCAN": -1.95, "HSE06": -1.91, "DD-PBE0": -2.38, "HISS": -2.62, "HSE06, relaxed": -1.94}, "standard_deviation": {"r²SCAN": 0.64, "HSE06": 0.63, "DD-PBE0": 0.63, "HISS": 0.68, "HSE06, relaxed": 0.63}, "least": {"r²SCAN": -2.81, "HSE06": -2.74, "DD-PBE0": -3.22, "HISS": -3.51, "HSE06, relaxed": -2.78}, "most": {"r²SCAN": -0.93, "HSE06": -0.94, "DD-PBE0": -1.42, "HISS": -1.67, "HSE06, relaxed": -0.96}}}